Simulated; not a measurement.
{"formula": "Pd5AuAl6", "space_group": "Cmmm", "property": "Bader charges", "method": {"name": "r²SCAN, with Bader's analysis of the density", "program": "our DFT code", "known_error": "In our tests on over 100 crystals, our DFT code's and VASP's mean charges of an element differed by 0.01 e in the median, and by about 0.3 e at most, in perchlorates, where our DFT code's match a calculation with all the electrons."}, "notes": ["Sites are numbered by element in the order of the structure's list, and are given only where an element's atoms differ by 0.05 e or more.", "A Bader charge is not an oxidation state: in a salt it's usually smaller, and in an alloy it also counts how the atoms share the space.", "Our own script averages the atoms' charges, and gives any maximum of the density on a bond between two like atoms of a non-metal or metalloid to those atoms.", "Electrons between the atoms, as in an electride, count as an atom's unless the density has a maximum there.", "The values leave out spin–orbit coupling."], "values": {"mean_charges_e": {"Pd": -1.76, "Au": -2.07, "Al": 1.82}, "charges_of_unlike_sites_e": {"Pd1": -1.66, "Pd2": -1.9, "Pd3": -1.68}, "mean_basin_volumes_Å3": {"Pd": 21.7, "Au": 24.9, "Al": 6.7}}, "structure": {"cell": {"a": 4.333, "b": 13.062, "c": 6.144}, "sites": [["Pd", "2a", 0, 0, 0], ["Pd", "4i", 0, 0.3363, 0], ["Pd", "4j", 0, 0.3308, 0.5], ["Au", "2d", 0, 0, 0.5], ["Al", "4l", 0, 0.5, 0.2447], ["Al", "8n", 0, 0.1697, 0.2459]], "relaxed_in": "r²SCAN", "starting_structure": "a calculated one from the Alexandria database"}, "ground_state": {"method": "r²SCAN", "program": "our DFT code", "energy_above_hull_meV_per_atom": 46, "magnetic_order": "none"}, "notes_on_the_results": {"notes": ["The remaining notes are on the crystal's structure and ground state.", "The crystal's relaxation began in space group P2/m with 12 atoms in the primitive cell, and ended within 0.03 Å of the higher symmetry of space group Cmmm."]}, "run_times": {"this_property": ["Our DFT code, r²SCAN single point with Bader charges (12 atoms, 480 k-points): 22 s on 16 vCPUs (AMD EPYC)."]}}